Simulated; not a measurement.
{"formula": "PbBi2Te4", "space_group": "R-3m", "property": "refractive index and optical absorption", "method": {"name": "r²SCAN+rVV10 by independent particles, moved to HSE06's gap, without excitons, local fields, phonons or spin–orbit coupling", "program": "dft", "known_error": "In our test on PbTe, whose gap spin–orbit coupling nearly closes, this method falsely made it a solar cell of 28% efficiency."}, "notes": ["Local fields would lower the index and the absorption most for light polarised perpendicular to its layers. In our tests on four layered semiconductors, that index less the one within the layers was 0.2 to 0.6 too high, so a large birefringence may be half the real one, and a small one many times too small or of the wrong sign. If p, d or f levels of Pb, Bi and Te form a band edge, spin–orbit coupling mixes them, which can brighten a weak or forbidden transition, though not one that parity forbids.", "The onsets share the error of HSE06's gap. In our tests on 56 compounds of Tl, Pb or Bi, HSE06 without spin–orbit coupling missed the measured gap by 0.5 eV on average, and was usually too wide.", "Coordinates of k are in the reciprocal axes of the conventional cell.", "The remaining notes are on the crystal's structure and ground state.", "The ground state's two gaps alone don't show whether spin–orbit coupling has inverted the bands.", "Without spin–orbit coupling, the gap in r²SCAN+rVV10 of a compound of Pb, Bi or Po can be far wider than the real one, as it is in PbTe and Bi₂Te₃.", "With spin–orbit coupling a gap in r²SCAN+rVV10 is usually too narrow, unless the bands are inverted, so it needn't be nearer the real one than the gap without."], "caution": "Some of these results are doubtful; see the notes after them.", "structure": {"cell": {"a": 4.445, "c": 42.489}, "sites": [["Pb", "3a", 0, 0, 0], ["Bi", "6c", 0, 0, 0.4267], ["Te", "6c", 0, 0, 0.1329], ["Te", "6c", 0, 0, 0.2876]], "relaxed_in": "r²SCAN+rVV10", "starting_structure": "a calculated one from the Materials Project"}, "values": {"refractive_index_at_long_wavelengths": 4.95, "electronic_permittivity": 24.5, "refractive_index_at_589_nm": 7.55, "refractive_index_at_589_nm_by_polarisation": {"across c": 7.17, "along c": 8.4}, "birefringence_at_long_wavelengths": 0.135, "birefringence_at_589_nm": 1.227, "abbe_number": null, "onset_of_direct_absorption_at_1_per_μm_eV": 1.19, "onset_above_band_gap_eV": 0.26, "onset_of_direct_absorption_at_10_per_μm_eV": 1.54, "direct_absorption_at_589_nm_per_μm": 87, "efficiency_of_an_ideal_solar_cell_0.5_μm_thick_by_direct_absorption_percent": 24.8}, "ground_state": {"method": "r²SCAN+rVV10", "program": "dft", "energy_above_hull_meV_per_atom": 0, "magnetic_order": "none"}, "notes_on_the_results": {"notes": ["Spin–orbit coupling takes much of HSE06's gap, so this spectrum, which lacks it, may be far from the real one.", "Every transition is moved up by 0.15 eV, which makes the least direct gap 0.94 eV, as in HSE06. That is also its band gap.", "The transition across r²SCAN+rVV10's least direct gap, at the zone-boundary point k = (0, 0, 1.5), is weak: its Kane energy 2|p|²/m is 0.48 eV, as a mean over polarisations (0.00 across c and 1.5 along c). The first transition at that point whose mean Kane energy is 1 eV or more lies 0.31 eV higher.", "The polarisations' onsets lie close together: their spread, from where one reaches 1 per μm to where all do, is 0.01 eV.", "Up to 8 eV, the mean ε₂, smoothed, has peaks of 73 at 2.3 eV and 5.7 at 7.2 eV.", "Light of 589 nm lies above the direct gap, so the index there is the real part of a complex one, which we haven't tested and which can change fast with the wavelength. The mean index doesn't rise from 656 nm to 486, where it is 7.85 and 4.25, so it has no Abbe number.", "Sunlight (AM1.5G) offers 51.6 mA/cm² above the band gap of 0.94 eV, of which a film 500 nm thick on a mirror, with no reflection at its front, absorbs 41.9. With only the radiative loss of a perfect absorber with that gap, a film's efficiency would be 24.8%.", "Spin–orbit coupling, which is left out, narrows the least direct gap by 0.83 eV, and may move the onsets by as much. A solar cell's efficiency could be far from this one.", "Spin–orbit coupling may invert these bands, which would make this spectrum's edge false.", "The remaining notes are on the crystal's structure and ground state.", "Learned potentials relaxed some other structures of this formula and put them higher, and DFT didn't calculate them, so one may still be lower."]}, "run_times": {"this_property": ["HSE06 single point with band energies (7 atoms, 100 k-points, bands at 5 k-points): 27 s on 16 vCPUs (AMD EPYC).", "r²SCAN+rVV10 single point with independent-particle optics, 2 runs (7 atoms, 100 k-points): 20 s (1 k-point for the optics, 13 empty bands) and 2.6 min (42 empty bands) on 4 vCPUs (AMD EPYC).", "Together these used 19 vCPU-minutes."]}}